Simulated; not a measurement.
{"formula": "Cu3Mg(OH)6Cl2", "space_group": "P-3m1", "property": "sound speeds, the Debye temperature, and rough estimates of the thermal conductivity", "method": {"name": "Christoffel's equation for sound, starting from the crystal as relaxed in BEEF-vdW", "program": "VASP 6.6.1", "run_in": "BEEF-vdW", "by_quantity": ["Debye temperature, longitudinal speed of sound, transverse speed of sound: BEEF-vdW, from the elastic constants"], "in_general": "The elastic constants, from strained cells in the ground state's own method, give the speeds and the Debye temperature. Cahill's model gives the conductivity of a glass, and Slack's formula a rough one for the crystal, with no scattering calculated and the anharmonicity guessed from Poisson's ratio. In our test on 51 measured crystals, with r²SCAN's elastic constants, Slack's was typically off by a factor of 2.6, either way. The ground state's own program gives the stresses. Our own scripts fit the elastic constants to them, and apply the published formulas."}, "structure": {"cell": {"a": 6.379, "c": 5.901}, "sites": [["Cu", "3e", 0.5, 0, 0], ["Mg", "1a", 0, 0, 0], ["O", "6i", 0.175, 0.825, 0.1542], ["H", "6i", 0.1988, 0.8012, 0.3129], ["Cl", "2d", "1/3", "2/3", 0.6248]], "relaxed_in": "BEEF-vdW", "starting_structure": "a measured one from the Crystallography Open Database"}, "values": {"longitudinal_sound_speed_of_a_polycrystal_in_km/s": 4.65, "shear_sound_speed_of_a_polycrystal_in_km/s": 2.67, "Debye_mean_of_the_sound_speeds_in_km/s": 2.9, "highest_sound_speed_in_any_direction_in_km/s": 5.48, "lowest_sound_speed_in_any_direction_in_km/s": 2.21, "acoustic_impedance_of_a_polycrystal_in_MRayl": 14.4, "Debye_temperature_from_the_elastic_constants_in_K": 382, "least_lattice_thermal_conductivity_at_300_K_by_Cahill's_model_in_W/(m_K)": 0.98, "lattice_thermal_conductivity_at_300_K_by_Slack's_formula_in_W/(m_K)": 1.8}, "notes_on_the_results": {"notes": ["Sound, from the elastic constants by VASP's BEEF-vdW: in a polycrystal 4.65 km/s lengthwise and 2.67 in shear, from a bulk modulus of 37.7 GPa, a shear modulus of 22.0 GPa and a density of 3.10 g/cm³. Its acoustic impedance is 14.4 MRayl.", "The three waves' speeds in km/s are 5.48, 3.17 and 2.21 along a; 3.90, 2.21 and 2.21 along c. Over all directions they range from 2.21 to 5.48.", "Debye temperature: 382 K, from a mean speed of 2.90 km/s, which is over the single crystal's directions and weights the slowest waves most.", "Cahill's model gives 0.98 W/(m K) at 300 K for the conductivity that its lattice would have as a glass, which is roughly the least that it could have.", "Slack's formula gives 1.8 W/(m K) at 300 K, for 18 atoms in the primitive cell and a Grüneisen parameter of 1.53, which is only guessed from Poisson's ratio, 0.26. No scattering of phonons was calculated."]}, "run_times": {"this_calculation": ["The learned potential PET-OMat, finite-difference Hessian to precondition DFT's relaxation, 5 runs (18 atoms): 10 to 12 s each on 4 vCPUs (AMD EPYC), summing to 57 s.", "VASP, BEEF-vdW relaxation in a fixed cell for the elastic constants, 5 runs (18 atoms, 336 k-points, spin-polarised): from 4.0 min (1 step) to 24 min (4 steps) on 32 vCPUs, summing to 77 min.", "Together these used 41 vCPU-hours."]}}